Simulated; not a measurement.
{"formula": "C4H10O2SSn", "space_group": "Pnma", "property": "band gap", "method": {"name": "HSE06, without phonons or spin–orbit coupling, but for the values that name the coupling", "program": "dft"}, "notes": ["The change that spin–orbit coupling makes to the gap is from HSE06 made self-consistent with it."], "values": {"band_gap_eV": 5.22, "gap_type": "direct", "valence_top_at": "Γ", "conduction_bottom_at": "Γ", "least_direct_gap_eV": 5.22, "band_gap_with_spin_orbit_eV": 5.22, "least_direct_gap_with_spin_orbit_eV": 5.22}, "structure": {"cell": {"a": 9.514, "b": 7.633, "c": 10.673}, "sites": [["Sn", "4c", 0.0906, 0.25, 0.1854], ["H", "4c", 0.2214, 0.25, 0.6091], ["H", "4c", 0.1759, 0.25, 0.9286], ["H", "8d", -0.0141, 0.0836, 0.8353], ["H", "8d", 0.0486, 0.0015, 0.6886], ["H", "8d", 0.1222, 0.1342, 0.4944], ["H", "8d", 0.1312, 0.5645, 0.2944], ["C", "4c", 0.1865, 0.25, 0.5121], ["C", "4c", 0.3087, 0.25, 0.4239], ["C", "8d", 0.0406, 0.5071, 0.2476], ["O", "4c", 0.2892, 0.25, 0.3068], ["O", "4c", 0.4328, 0.25, 0.4681], ["S", "4c", 0.2707, 0.25, 0.022]], "relaxed_in": "r²SCAN+rVV10", "starting_structure": "a measured one from the Crystallography Open Database"}, "ground_state": {"method": "r²SCAN+rVV10", "program": "dft", "energy_above_hull_meV_per_atom": 127, "band_gap_eV": 4.37, "band_gap_with_spin_orbit_eV": 4.37, "magnetic_order": "none"}, "notes_on_the_results": {"on_the_method": {"known_error": "In our tests on crystals other than halides to which it gave 4 to 6 eV, HSE06 missed 14 measured band gaps by 0.4 eV on average, nearly always too narrow, and 28 edges of absorption by as much, either way."}}, "run_times": {"this_property": ["HSE06 single point with band energies (72 atoms, 8 k-points, bands at 4 k-points): 40 s on 32 vCPUs (AMD EPYC).", "HSE06 single point (72 atoms, 8 k-points): 21 s on 32 vCPUs (AMD EPYC).", "HSE06+SOC single point (72 atoms, 8 k-points): 1.8 min on 32 vCPUs (AMD EPYC).", "Together these used 91 vCPU-minutes."]}}